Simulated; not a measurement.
{"formula": "EuAuSb", "space_group": "P6_3/mmc", "property": "relaxed structure and ground state", "method": {"name": "r²SCANh", "program": "dft", "in_general": "The crystal is relaxed with density functional theory in a plane-wave PAW code, using r²SCANh, a hybrid of r²SCAN with a tenth of exact exchange, with spin. DFT starts from a learned potential's guess (PET-MAD or PET-OMat) where that lies near the starting structure, and from the starting structure too where the guess goes far. A few collinear magnetic orders are tried wherever a moment survives, and the relaxation keeps the starting symmetry unless such an order lowers it. All this is at 0 K, for perfectly ordered crystals, without zero-point energy, spin–orbit coupling, a Hubbard U or long-range dispersion forces. Here r²SCAN relaxes each crystal first and searches its magnetic orders. r²SCANh then relaxes it again on a coarser k-mesh, and its energy is corrected to the usual mesh by the change that r²SCAN shows between the two. That leaves an error of about 2 meV per atom in an insulator, and up to 20 in a metal. Where both functionals give a crystal no moments and a gap of over 0.15 eV, and r²SCAN shows that the coarser mesh displaces its structure, that is corrected in the same way."}, "notes": ["Eu's 4f electrons are in the valence. Functionals often place such levels poorly, and we haven't tested r²SCANh on them.", "r²SCANh began from r²SCAN's result, and ran on a coarser k-mesh. Its energy is corrected to the usual mesh by the change that r²SCAN shows between the two, which in a metal leaves it uncertain by 5 to 20 meV per atom."], "structure": {"cell": {"a": 4.696, "c": 8.539}, "sites": [["Eu", "2a", 0, 0, 0], ["Au", "2c", "1/3", "2/3", 0.25], ["Sb", "2d", "1/3", "2/3", 0.75]], "relaxed_in": "r²SCANh", "starting_structure": "a measured one from the Crystallography Open Database", "before_relaxation": {"space_group": "P6_3/mmc", "cell": {"a": 4.669, "c": 8.486}, "sites": [["Eu", "2a", 0, 0, 0], ["Au", "2c", "1/3", "2/3", 0.25], ["Sb", "2d", "1/3", "2/3", 0.75]]}}, "values": {"volume_Å3_per_atom": 27.17, "density_g_per_cm3": 9.59, "formation_energy_eV_per_atom": -1.031, "band_gap_eV": 0.0, "magnetic_order": "ferromagnetic", "net_spin_moment_μB_per_formula_unit": 6.99, "largest_atomic_spin_moment_μB": 6.95}, "measured": ["Measured at an unlisted temperature: a = 4.669 Å and c = 8.486 Å (Zeitschrift für Naturforschung B 36, 1193, 1981; COD 7209387). The relaxed volume is 1.8% larger."], "notes_on_the_results": {"notes": ["Relaxed EuAuSb: space group P6_3/mmc, 6 atoms in the primitive cell, 27.17 Å³ per atom, 9.59 g/cm³", "Neighbours: Eu has 6 Au at 3.45 Å and 6 Sb at 3.45 Å. Au has 3 Sb at 2.71 Å and 6 Eu at 3.45 Å. Sb has 3 Au at 2.71 Å and 6 Eu at 3.45 Å.", "Formation energy: −1.031 eV per atom, from distorted bcc Eu (space group Cmme, antiferromagnetic in the lowest state that our search found in r²SCANh), fcc Au (space group Fm-3m) and rhombohedral Sb (space group R-3m).", "Magnetism: undecided, since r²SCANh can't rank its best parallel and opposed orders. The results here are for the one that is ferromagnetic, with a net moment of 6.99 μB per formula unit (μ₀M = 0.999 T). The moments within atomic spheres, whose radii are about 0.4 of each atom's shortest bond and so grow with it, are Eu 6.95, Sb −0.04 μB. r²SCAN searched the magnetic orders from six collinear starts, and its best with opposed spins was then relaxed in r²SCANh too. In r²SCANh that lies 4.4 meV per Eu above parallel spins, give or take 60 on these k-meshes, which is too little to rank them. In r²SCAN itself, the best order with opposed spins lies 7.1 meV per Eu above parallel spins.", "r²SCAN had relaxed the crystal to 26.92 Å³ per atom.", "Band gap (r²SCANh): none, so it is a metal. The run keeps the crystal's symmetry, so it would miss a gap that needs orbitals or charges to order."]}, "run_times": {"this_calculation": ["r²SCAN single point, 11 runs (spin-polarised): from 8 s (6 atoms, 75 k-points) to 38 s (12 atoms, 192 k-points, light settings) on 4 vCPUs (AMD EPYC), summing to 3.3 min.", "r²SCAN single point, 6 runs (12 atoms, spin-polarised): from 11 s (160 k-points, light settings) to 20 s (256 k-points, light settings) on 16 vCPUs (AMD EPYC), summing to 91 s.", "r²SCAN relaxation (6 atoms, 320 k-points, spin-polarised, 5 steps): 7 s on 16 vCPUs (AMD EPYC).", "r²SCANh single point, 2 runs (6 atoms, 108 k-points, spin-polarised): 41 to 42 s each on 16 vCPUs (AMD EPYC).", "r²SCANh single point, 2 runs (12 atoms, 54 k-points, spin-polarised): 2.5 to 2.8 min each on 32 vCPUs (AMD EPYC).", "PBEsol+U single point, 4 runs (spin-polarised): from 3 s (6 atoms, 18 k-points) to 12 s (12 atoms, 12 k-points) on 4 vCPUs (AMD EPYC), summing to 26 s.", "PBEsol+U search for the lowest filling of the orbitals, 2 runs (spin-polarised, light settings): 5 s (6 atoms, 18 k-points) and 39 s (12 atoms, 12 k-points) on 4 vCPUs (AMD EPYC).", "r²SCANh relaxation (6 atoms, 108 k-points, spin-polarised, 3 steps): 1.8 min on 16 vCPUs (AMD EPYC).", "r²SCANh relaxation (12 atoms, 54 k-points, spin-polarised, 4 steps): 6.7 min on 32 vCPUs (AMD EPYC).", "Together these used 8.0 vCPU-hours."]}}